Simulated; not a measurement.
{"formula": "C2PN3Cl4", "space_group": "Cmcm", "property": "band gap under pressure", "method": {"name": "r²SCAN+rVV10, from cells of slightly less and more volume with the shape and atoms relaxed, at 0 K", "program": "dft", "known_error": "In our tests of r²SCAN on nine mostly stiff crystals without moments, the gap's dE/d ln V was on average 1.0 eV from the measured one and its dE/dP 7 meV per GPa, though a soft crystal's error per GPa can be many times that."}, "notes": ["Its molecules, chains or layers are only weakly bound to one another, so the modulus, and any slope per GPa, is rough.", "The remaining notes are on the crystal's structure and ground state.", "In a crystal of molecules, the gap in r²SCAN+rVV10 was typically 35 to 45% narrower than by G₀W₀ in our tests."], "structure": {"cell": {"a": 6.929, "b": 12.792, "c": 8.566}, "sites": [["C", "8f", 0, 0.2202, 0.1181], ["P", "4c", 0, 0.0486, 0.25], ["N", "4c", 0, 0.2754, 0.25], ["N", "8f", 0, 0.1195, 0.0938], ["Cl", "8f", 0, 0.298, 0.5488], ["Cl", "8g", 0.2263, 0.9547, 0.25]], "relaxed_in": "r²SCAN+rVV10", "starting_structure": "a calculated one from the Materials Project"}, "values": {"gap_slope_with_pressure_meV_per_GPa": -116, "gap_slope_with_log_volume_eV": 1.44, "least_direct_gap_slope_with_log_volume_eV": 1.38, "hydrostatic_bulk_modulus_GPa": 12.4}, "ground_state": {"method": "r²SCAN+rVV10", "program": "dft", "energy_above_hull_meV_per_atom": 161, "band_gap_eV": 3.93, "magnetic_order": "none"}, "notes_on_the_results": {"notes": ["With 2% less and more volume (steps of 0.02 in ln V), and the shape and atoms relaxed, the pressure changes by +0.27 and −0.22 GPa, which is a bulk modulus of 12.4 GPa. Each 1% of volume changes a by 0.50%, b by 0.15% and c by 0.35%.", "The r²SCAN+rVV10 gap changes by −29 meV when squeezed and by +28 meV when stretched, so dE/d ln V is 1.44 eV and dE/dP is −115.7 meV per GPa.", "The least direct gap changes by −28 meV when squeezed and by +27 meV when stretched, so its dE/d ln V is 1.38 eV and its dE/dP is −110.9 meV per GPa."]}, "run_times": {"this_property": ["r²SCAN+rVV10 relaxation in a fixed cell, 6 runs (20 atoms, 120 k-points): from 9 s (1 step) to 20 s (6 steps) on 16 vCPUs, summing to 90 s.", "r²SCAN+rVV10 single point with band energies, 3 runs (20 atoms, bands at 41 k-points): from 6 s to 9 s (both of those: 32 k-points) on 16 vCPUs (AMD EPYC), summing to 23 s.", "Together these used 30 vCPU-minutes."]}}